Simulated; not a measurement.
{"formula": "BaMoO4", "space_group": "I4_1/a", "property": "each d shell's own U and V, and the gap and moments with them", "method": {"name": "linear response for U and V, starting from the crystal as relaxed in r²SCAN", "program": "dft", "settings": {"element": "Mo"}, "run_in": "PBEsol+U+V", "as_run": ["The DFT code calculated U and V by linear response in PBEsol, without spin and with no atom moved, and repeated that until they were self-consistent."], "by_quantity": ["band gap: PBEsol with its own U and V"], "in_general": "U, the repulsion within a d shell, and V, that with the ligands' p shells, come from their occupations' response to shifted levels, self-consistently in PBEsol, on the ground state's structure and magnetic order. A U belongs to its functional and orbitals, here the 2+ ions'. Gaps missed measured ones by 0.7 eV on average. A 3d oxide's valence top can be falsely O p, as in LiCoO₂. The DFT code calculates the states, their responses and each U and V. Our own scripts take means, gaps and orbitals' shares from its outputs, and the middle of any V that it gives only as a range.", "caveats": ["U and V are calculated, but the orbitals on which they act were chosen here partly for giving gaps nearer to some measured ones, perhaps including this crystal's."]}, "notes": ["The DFT code calculated U and V by linear response in PBEsol, without spin and with no atom moved, and repeated that until they were self-consistent."], "values": {"mean_U_by_linear_response_in_eV": 3.64, "mean_V_to_the_ligands_by_linear_response_in_eV": 1.56, "band_gap_by_PBEsol+U+V_in_eV": 4.87, "largest_moment_of_an_atom_by_PBEsol+U+V_in_μB": 0, "d_share_of_the_valence-band_top_by_PBEsol+U+V_in_%": 0}, "structure": {"origin_choice": 2, "cell": {"a": 5.615, "c": 12.761}, "sites": [["Ba", "4a", 0, 0.25, 0.125], ["Mo", "4b", 0, 0.25, 0.625], ["O", "16f", 0.1209, 0.0177, 0.7025]], "relaxed_in": "r²SCAN", "starting_structure": "a measured one from the Crystallography Open Database"}, "notes_on_the_results": {"notes": ["U: Mo 3.64 eV. V: Mo–O 1.56 eV at 1.77 Å.", "Raising the d levels of one Mo atom drives electrons out of its shell at 0.434 per eV with the potential held, and at 0.161 once the other electrons have responded. U is roughly the difference of those two rates' reciprocals.", "Occupations of the natural d orbitals, out of 1: Mo, 3.92 electrons, 0.40 × 3, 0.38 × 2 of each spin.", "Band gap: U and V give 4.87 eV, the same U alone gives 4.19 eV, and plain PBEsol gives 4.08 eV.", "Within 0.3 eV of the k-mesh's band edges, the valence band is 97% O p, and the conduction band 55% Mo d, 28% O p and 17% other orbitals. Here d is counted on the 2+ ions' orbitals, and the other orbitals are all the rest, such as s bands and the other cations' empty shells."]}, "run_times": {"this_calculation": ["PBEsol+U+V self-consistent Hubbard parameters by DFPT with ground states and bands (12 atoms, 2×2×2 k-mesh, 9-point q-mesh): 1.9 min on 16 vCPUs (Intel Xeon)."]}}